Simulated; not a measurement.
{"formula": "C13H9AuCl3N", "space_group": "P-1", "property": "Bader charges", "method": {"name": "r²SCAN+rVV10, with Bader's analysis of the density", "program": "our DFT code", "known_error": "In our tests on over 100 crystals, our DFT code's and VASP's mean charges of an element differed by 0.01 e in the median, and by about 0.3 e at most, in perchlorates, where our DFT code's match a calculation with all the electrons."}, "notes": ["Sites are numbered by element in the order of the structure's list, and are given only where an element's atoms differ by 0.05 e or more.", "A Bader charge is not an oxidation state: in a salt it's usually smaller, and in an alloy it also counts how the atoms share the space.", "Our own script averages the atoms' charges, and gives any maximum of the density on a bond between two like atoms of a non-metal or metalloid to those atoms.", "The values leave out spin–orbit coupling."], "caution": "The crystal's structure or ground state is in some doubt; see the notes after the results.", "values": {"mean_charges_e": {"N": -1.24, "H": 0.09, "Au": 0.87, "C": 0.06, "Cl": -0.41}, "charges_of_unlike_sites_e": {"H1": 0.07, "H2": 0.09, "H3": 0.11, "H4": 0.07, "H5": 0.1, "H6": 0.11, "H7": 0.09, "H8": 0.09, "H9": 0.06, "C1": -0.02, "C2": -0.01, "C3": -0.04, "C4": -0.03, "C5": 0.48, "C6": 0.01, "C7": -0.03, "C8": 0.48, "C9": 0.01, "C10": -0.01, "C11": 0.0, "C12": -0.01, "C13": -0.03}, "mean_basin_volumes_Å3": {"N": 11.6, "H": 6.4, "Au": 19.2, "C": 10.6, "Cl": 30.5}}, "structure": {"cell": {"a": 7.557, "b": 9.228, "c": 10.576, "alpha": 68.83, "beta": 81.9, "gamma": 69.59}, "sites": [["N", "2i", 0.2161, 0.0624, 0.1819], ["H", "2i", 0.0461, 0.641, 0.8928], ["H", "2i", 0.1051, 0.6251, 0.2946], ["H", "2i", 0.14, 0.1018, 0.748], ["H", "2i", 0.1956, 0.5011, 0.1142], ["H", "2i", 0.298, 0.5346, 0.7024], ["H", "2i", 0.3587, 0.8588, 0.9047], ["H", "2i", 0.3904, 0.8823, 0.418], ["H", "2i", 0.382, 0.3931, 0.5325], ["H", "2i", 0.4347, 0.3882, 0.9332], ["Au", "2i", 0.134, 0.1768, 0.3261], ["C", "2i", 0.0041, 0.6987, 0.9699], ["C", "2i", 0.0367, 0.6912, 0.1975], ["C", "2i", 0.0873, 0.6203, 0.0943], ["C", "2i", 0.0984, 0.1584, 0.826], ["C", "2i", 0.134, 0.1445, 0.0587], ["C", "2i", 0.1858, 0.0715, 0.9542], ["C", "2i", 0.3186, 0.9155, 0.9828], ["C", "2i", 0.345, 0.9098, 0.2115], ["C", "2i", 0.3988, 0.8315, 0.1102], ["C", "2i", 0.3956, 0.4103, 0.7295], ["C", "2i", 0.4276, 0.825, 0.3406], ["C", "2i", 0.4458, 0.3305, 0.6316], ["C", "2i", 0.4708, 0.3303, 0.8559], ["Cl", "2i", 0.0343, 0.3195, 0.4737], ["Cl", "2i", 0.1506, 0.8688, 0.65], ["Cl", "2i", 0.417, 0.2271, 0.2972]], "relaxed_in": "r²SCAN+rVV10", "starting_structure": "a measured one from the Crystallography Open Database"}, "ground_state": {"method": "r²SCAN+rVV10", "program": "our DFT code", "energy_above_hull_meV_per_atom": 206, "magnetic_order": "none"}, "notes_on_the_results": {"notes": ["The remaining notes are on the crystal's structure and ground state.", "Its volume ends 6% smaller than in the measured structure from which it began. The calculation leaves out thermal and zero-point expansion.", "In our tests on crystals of molecules, so narrow a gap in r²SCAN+rVV10 was typically 25 to 40% narrower than HSE06's."]}, "run_times": {"this_property": ["Our DFT code, r²SCAN+rVV10 single point with Bader charges (54 atoms, 60 k-points): 32 s on 16 vCPUs (Intel Xeon)."]}}